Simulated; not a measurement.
{"formula": "Y3Mg3CuAuAl", "space_group": "P-6", "property": "relaxed structure and formation energy", "method": {"name": "r²SCAN", "program": "our DFT code", "known_error": "On alloys and other crystals with few anions or none in our tests, it missed measured formation enthalpies by 0.05 eV per atom and volumes by 1.5% on average. Its competing phases and elements may have used any of our builds. Put on one zero, their energies agreed within 0.13 meV per atom in nine of ten, but about one magnetic run in fifty ended in another state."}, "notes": ["A learned potential took the relaxation's first steps, and DFT finished it. No distortion of lower symmetry was looked for, except any that an order of spins or orbitals brings, so the crystal may be unstable against one.", "The values with spin–orbit coupling rest on a further run, with no atom moved. All the others leave it out. In our tests on six compounds, our DFT code and VASP differed by 0.01 eV per atom on average in the coupling's effect on the formation energy.", "The hull is built from a list of measured and predicted phases of these elements, in the same method. Most of those were relaxed by a learned potential and then loosely by DFT, which in a few left the potential's cell as it was.", "In our tests the cohesive energies of 22 transition metals missed by 0.4 eV per atom on average, and a compound carries its elements' errors in proportion.", "The states at the Fermi level are averaged over about 0.1 eV.", "Our list of phases has no other structure of this formula, so none was compared."], "structure": {"cell": {"a": 7.685, "c": 3.981}, "sites": [["Y", "3j", 0.0123, 0.4144, 0], ["Mg", "3k", 0.2431, 0.2386, 0.5], ["Cu", "1a", 0, 0, 0], ["Au", "1d", "1/3", "2/3", 0.5], ["Al", "1f", "2/3", "1/3", 0.5]], "relaxed_in": "r²SCAN", "before_relaxation": {"source": "a calculated one from the Open Quantum Materials Database", "space_group": "P-6", "cell": {"a": 7.659, "c": 4.008}, "sites": [["Y", "3j", 0.0094, 0.4119, 0], ["Mg", "3k", 0.2437, 0.2407, 0.5], ["Cu", "1a", 0, 0, 0], ["Au", "1d", "1/3", "2/3", 0.5], ["Al", "1f", "2/3", "1/3", 0.5]]}}, "values": {"formation_energy_eV_per_atom": -0.441, "energy_above_hull_meV_per_atom": 9, "cohesive_energy_eV_per_atom": 3.6, "band_gap_eV": 0.0, "states_at_fermi_level_per_eV_per_atom": 0.57, "unenhanced_sommerfeld_coefficient_mJ_per_K2_per_mol_of_atoms": 1.35, "density_g_per_cm3": 5.11, "volume_Å3_per_atom": 22.62, "magnetic_order": "none", "formation_energy_with_spin_orbit_eV_per_atom": -0.452, "band_gap_with_spin_orbit_eV": 0.0, "states_at_fermi_level_with_spin_orbit_per_eV_per_atom": 0.6, "dimensions_of_bonding": 3, "is_polar": false, "nearest_neighbours_Å": {"Mg–Cu": 2.72, "Mg–Al": 2.96, "Mg–Au": 3.0, "Y–Au": 3.0}, "neighbours": {"Y": "2 Au at 3.00 Å, 2 Al at 3.12 Å, 1 Cu at 3.14 Å and 6 Mg (2 at 3.35, 2 at 3.37 and 2 at 3.40 Å)", "Mg": "2 Cu at 2.72 Å, 1 Al at 2.96 Å, 1 Au at 3.00 Å, 2 Mg at 3.21 Å and 6 Y (2 at 3.35, 2 at 3.37 and 2 at 3.40 Å)", "Cu": "6 Mg at 2.72 Å and 3 Y at 3.14 Å", "Au": "3 Mg at 3.00 Å and 6 Y at 3.00 Å", "Al": "3 Mg at 2.96 Å and 6 Y at 3.12 Å"}, "shortest_distances_of_other_pairs_Å": {"Y–Y": 3.9, "Cu–Cu": 3.98, "Au–Au": 3.98, "Al–Al": 3.98}, "lowest_mixture_of_other_formulas": [{"formula": "Y3Mg3AuAl2", "space_group": "P-62m", "share_of_atoms": 0.5, "formation_energy_eV_per_atom": -0.512, "structure_is_from": "OQMD"}, {"formula": "Y3Mg3CuAu2", "space_group": "P-62m", "share_of_atoms": 0.25, "formation_energy_eV_per_atom": -0.569, "structure_is_from": "OQMD"}, {"formula": "Y2MgCu2", "space_group": "P4/mbm", "share_of_atoms": 0.159, "formation_energy_eV_per_atom": -0.232, "structure_is_from": "the Materials Project"}, {"formula": "Y5Mg13Cu5", "space_group": "Cmcm", "share_of_atoms": 0.091, "formation_energy_eV_per_atom": -0.157, "structure_is_from": "the Materials Project"}], "energy_above_that_mixture_meV_per_atom": 9}, "notes_on_the_results": {"notes": ["The formation energy is relative to hcp Y (ferromagnetic in r²SCAN, unlike the real metal; the moments lower that metal by about 40 meV per Y atom), hcp Mg, fcc Cu, fcc Au and fcc Al.", "No lower state came from starting with parallel or opposed spins."]}, "run_times": {"relaxation_and_ground_state": ["The learned potential PET-MAD, first guess at the structure, which DFT may not use (9 atoms): 12 s on 4 vCPUs (AMD EPYC).", "Our DFT code, r²SCAN single point, 8 runs (9 atoms): from 9 s (250 k-points, light settings) to 25 s (588 k-points) on 4 vCPUs (AMD EPYC), summing to 2.0 min.", "Our DFT code, r²SCAN single point, 5 runs (spin-polarised, light settings): from 13 s (9 atoms, 225 k-points) to 36 s (18 atoms, 162 k-points) on 16 vCPUs (AMD EPYC), summing to 2.0 min.", "Our DFT code, r²SCAN relaxation, 2 runs (9 atoms): 9 s (225 k-points, 5 steps) and 24 s (588 k-points, 9 steps) on 16 vCPUs (AMD EPYC).", "Our DFT code, r²SCAN single point with band energies (9 atoms, 250 k-points, bands at 152 k-points): 13 s on 16 vCPUs (AMD EPYC).", "Our DFT code, r²SCAN single point with density of states (9 atoms, 128 k-points, 1,024-point k-mesh for the density of states): 11 s on 16 vCPUs (AMD EPYC).", "Our DFT code, r²SCAN+SOC single point with density of states (9 atoms, 128 k-points, 1,024-point k-mesh for the density of states): 25 s on 16 vCPUs (AMD EPYC).", "Together these used 63 vCPU-minutes."]}}